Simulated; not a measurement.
{"formula": "SrCu2Ge2", "space_group": "I4/mmm", "property": "Bader charges", "method": {"name": "r²SCAN, with Bader's analysis of the density", "program": "our DFT code", "known_error": "In our tests on over 100 crystals, our DFT code's and VASP's mean charges of an element differed by 0.01 e in the median, and by about 0.3 e at most, in perchlorates, where our DFT code's match a calculation with all the electrons."}, "notes": ["A Bader charge is not an oxidation state: in a salt it's usually smaller, and in an alloy it also counts how the atoms share the space.", "Our own script averages the atoms' charges, and gives any maximum of the density on a bond between two like atoms of a non-metal or metalloid to those atoms.", "Electrons between the atoms, as in an electride, count as an atom's unless the density has a maximum there."], "structure": {"cell": {"a": 4.251, "c": 10.199}, "sites": [["Sr", "2a", 0, 0, 0], ["Cu", "4d", 0, 0.5, 0.25], ["Ge", "4e", 0, 0, 0.3729]], "relaxed_in": "r²SCAN", "starting_structure": "a calculated one from the Materials Project"}, "values": {"mean_charges_e": {"Sr": 1.37, "Cu": -0.14, "Ge": -0.54}, "mean_basin_volumes_Å3": {"Sr": 17.9, "Cu": 15.5, "Ge": 21.6}}, "ground_state": {"method": "r²SCAN", "program": "our DFT code", "energy_above_hull_meV_per_atom": 0, "magnetic_order": "none"}, "run_times": {"this_property": ["Our DFT code, r²SCAN single point with Bader charges (5 atoms, 972 k-points): 9 s on 4 vCPUs (AMD EPYC)."]}}